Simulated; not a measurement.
{"formula": "Sr3Al2P4", "space_group": "C2/c", "property": "electronic permittivity and Born charges", "method": {"name": "HSE06 perturbation theory, with the ions held, on the structure from r²SCAN", "program": "dft", "known_error": "In our tests of HSE06 on 19 crystals without moments, the electronic permittivity was typically 2% from the measured one, and at worst 35% too low."}, "notes": ["The indices and the reflectance, at normal incidence, hold well below the gap and above the vibrations, and the polarisability is by Clausius and Mossotti's relation. A single permittivity is a mean over directions, and the single index and the reflectance follow from the mean electronic permittivity. The principal indices are listed lowest first, and the birefringence is their spread.", "Tensors have x along a and y in the plane of a and b, and a Born tensor is that of the atom at its site's listed position, with a row for each direction of the field. An element's sites are numbered in the structure's order.", "The structure's stability wasn't tested in HSE06.", "The remaining notes are on the crystal's structure and ground state.", "The gap in r²SCAN is typically 20 to 30% too narrow, by our tests."], "caution": "Some of these results are doubtful; see the notes after them.", "structure": {"cell": {"a": 13.198, "b": 10.184, "c": 6.682, "beta": 91.23}, "sites": [["Sr", "4e", 0, 0.0983, 0.25], ["Sr", "8f", 0.1225, 0.3692, 0.5427], ["Al", "8f", 0.2051, 0.1231, 0.9197], ["P", "8f", 0.1186, 0.3224, 0.0238], ["P", "8f", 0.1609, 0.0789, 0.579]], "relaxed_in": "r²SCAN", "starting_structure": "a calculated one from the Materials Project"}, "values": {"electronic_permittivity": 7.1, "refractive_index": 2.66, "principal_refractive_indices": [2.605, 2.667, 2.719], "birefringence": 0.114, "reflectance_below_the_gap": 0.206, "electronic_polarisability_Å3_per_formula_unit": 35.9, "electronic_permittivity_tensor": [[6.83, 0, 0.11], [0, 7.39, 0], [0.11, 0, 7.07]], "born_charges_e": [{"site": "Sr1", "mean": 2.34, "tensor": [[3.05, 0, -0.14], [0, 1.79, 0], [0.28, 0, 2.19]]}, {"site": "Sr2", "mean": 2.51, "tensor": [[2.44, 0.29, -0.03], [0.3, 2.81, -0.14], [-0.08, -0.17, 2.27]]}, {"site": "Al", "mean": 2.22, "tensor": [[1.79, 0.16, 0.19], [0.46, 2.66, 0.39], [0.11, -0.1, 2.21]]}, {"site": "P1", "mean": -2.98, "tensor": [[-3.28, 0.11, 0.12], [-0.03, -3.22, -0.25], [0.08, -0.19, -2.43]]}, {"site": "P2", "mean": -2.92, "tensor": [[-2.47, 0.03, -0.21], [-0.05, -3.14, -0.32], [-0.25, -0.36, -3.14]]}]}, "ground_state": {"method": "r²SCAN", "program": "dft", "energy_above_hull_meV_per_atom": 0, "magnetic_order": "none"}, "notes_on_the_results": {"notes": ["The field's k-mesh was a little too coarse. So HSE06's response is corrected by two thirds of the change that r²SCAN shows from that mesh to a converged one, since HSE06's electronic permittivity changed by about that share in our tests. Uncorrected, the mean electronic permittivity is 7.06.", "The remaining notes are on the crystal's structure and ground state.", "Learned potentials relaxed some other structures of this formula and put them higher, and DFT didn't calculate them, so one may still be lower."]}, "run_times": {"this_property": ["HSE06 single point (18 atoms, 12 k-points): 53 s on 16 vCPUs (AMD EPYC).", "HSE06 DFPT permittivity and Born charges with their ground state, 2 runs (18 atoms): 11 min (12 k-points) and 33 min (50 k-points) on 32 vCPUs.", "r²SCAN DFPT permittivity and Born charges with their ground state, 3 runs (18 atoms): from 47 s (12 k-points) to 2.4 min (32 k-points, 64-point k-mesh for the field's response in a reduced basis) on 16 vCPUs (AMD EPYC), summing to 5.2 min.", "Together these used 25 vCPU-hours."]}}